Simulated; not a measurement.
{"formula": "Co2Zn", "space_group": "C2/m", "property": "band gap", "method": {"name": "HSE06, without phonons or spin–orbit coupling", "program": "dft", "known_error": "In our tests HSE06 closed several narrow gaps, of up to 0.3 eV, and an optical one of 0.75 eV. A zero can also be false where the real crystal has a lower symmetry."}, "notes": ["The remaining notes are on the crystal's structure and ground state.", "r²SCAN puts the magnetic metals Cr, Fe and Co too low in energy beside many of their compounds, so one that has been made can seem unstable, most of all where that element is among its competing phases.", "r²SCAN can give a metal moments that are too large, or that the real one lacks, and can choose the wrong order."], "caution": "The crystal's structure or ground state is in some doubt; see the notes after the results.", "values": {"band_gap_eV": 0.0}, "structure": {"cell": {"a": 9.33, "b": 2.54, "c": 6.025, "beta": 105.44}, "sites": [["Co", "4i", 0.026, 0, 0.2918], ["Co", "4i", 0.3663, 0, 0.9734], ["Zn", "4i", 0.309, 0, 0.3594]], "relaxed_in": "r²SCAN", "starting_structure": "a calculated one from the Alexandria database"}, "ground_state": {"method": "r²SCAN", "program": "dft", "energy_above_hull_meV_per_atom": 83, "band_gap_eV": 0.0, "magnetic_order": "ferromagnetic"}, "notes_on_the_results": {"notes": ["Neither spin has a gap at the Fermi level in HSE06.", "The remaining notes are on the crystal's structure and ground state.", "Another structure of this formula, one from Alexandria in space group I4/mmm, lies 33 meV per atom below the crystal."]}, "run_times": {"this_property": ["HSE06 single point with band energies (6 atoms, 240 k-points, bands at 12 k-points, spin-polarised): 30 s on 16 vCPUs (Intel Xeon).", "HSE06 single point (6 atoms, 240 k-points, spin-polarised): 23 s on 16 vCPUs (Intel Xeon).", "Together these used 14 vCPU-minutes."]}}